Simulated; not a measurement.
{"material": "amorphous SiO₂/largely crystalline HfO₂ with an oxide layer of 50% Ca and 50% Po", "family": "dipole layers between amorphous silica and largely crystalline hafnia", "design": {"dopant": "Ca", "codopant": "Po", "share": 50}, "added_cations_1e14_per_cm2": {"Ca": 3.63, "Po": 3.63}, "method": "Learned potentials made this structure. NEP89 quenched the two films, and PET-MAD relaxed them, and then, with every mass set to 25 u, melted the middle of the stack at 5000 K, held it at 3200 K for 4.5 ps, cooled it to 1400 K in 9 ps and then to 100 K, and relaxed it. r²SCAN at 500 eV (PAW, Γ point, dipole correction) then relaxed it for up to 12 steps, towards 0.12 eV/Å. Atoms tagged 0 stayed where the potentials put them, and those tagged 2 moved as one body. The undoped stacks' and crystalline oxides' values were calculated beforehand in the DFT code, with the same PAW files. A threshold shift is the vacuum step of a blank, which is the same stack with a layer of HfO₂, less this stack's.", "check_against_measurements": "This method missed its check: for six elements, differences between mean shifts were 0.32 V off, where 0.25 was allowed and predicting no change gives 0.44. That supports a large change's direction, and not its size. The other quantities are unchecked. No measured shift was compared for Ca. No measured shift was compared for Po.", "limits": "There is no silicon channel, gate metal or fixed charge, and the layer was put at the interface by hand. The potentials have no explicit long-range electrostatics. PET-MAD's energies favour large dipoles more than r²SCAN's do, so it probably exaggerates differences between layers. The slab's free faces can set its gap. The melt's height is fixed by an assumed volume for each oxide, which the added thickness mostly repeats.", "note": "This is one small glass. Its step scatters from glass to glass by 0.6 to 1.2 V, depending on the layer, so only the mean of many is a prediction. A state's shares are as the DFT code divides it among the atoms, and another division would give other shares.", "zero_of_the_shifts": "The blank only adds HfO₂ to HfO₂, which should shift nothing, yet its vacuum step lies 0.26 ± 0.05 V from that of the stack with no layer, for an unknown cause. So the zero of these shifts is unsure by about that much, and those from the blank were mostly more negative than the measured ones.", "threshold_shift_of_all_cells_V": {"mean": -0.968, "standard_error": 0.074, "cells": 127, "mean_from_the_stack_with_no_layer": -0.707}, "r2SCAN": {"vacuum_step_hafnia_less_silica_eV": -0.266, "slab_gap_eV": 3.219, "highest_filled_state_shares": {"O": 0.88, "Si": 0.0, "Hf": 0.02, "Ca": 0.01, "Po": 0.08}, "lowest_empty_state_shares": {"O": 0.45, "Si": 0.02, "Hf": 0.01, "Ca": 0.03, "Po": 0.49}, "threshold_shift_V": -0.963, "largest_force_left_eV_per_angstrom": 0.753, "dopants": {"Ca": {"effective_coordination_number": 4.56, "oxygen_bond_angstrom": 2.322, "share_of_its_oxygens_on_Si": 0.17, "share_of_its_oxygens_on_Hf": 0.61}, "Po": {"effective_coordination_number": 3.6, "oxygen_bond_angstrom": 2.043, "share_of_its_oxygens_on_Si": 0.12, "share_of_its_oxygens_on_Hf": 0.62}}, "Si_O_Si_bridges": 46, "oxygens_on_one_Si": 4, "O_O_bonds": 0}, "structure_from_the_learned_potentials": {"cell_angstrom": [10.5, 10.5, 29.0], "elements": "O Si O O Si Si O O O O O Si O Si O Si O O Si O O O O Si Si O Si O Si O Si O O O Si Si O O Si O O O Si O Si O Si Si Si O O O Si Si O O O Si O O O O O O O Si O O O O O O O O O Hf Hf O O O O O O O O Hf O O O O O O O Hf O O O O O O Hf Hf O O O O Hf O Hf Hf O O O Hf Hf O O O O Hf O O O Hf O Hf O O O Hf Hf Hf O Hf O Hf O Hf Hf Hf Hf O O Hf O O Ca Po Po Ca O Ca Ca O Po O O O O O O O Po O", "tags": "10000011001001100010110110111100101010111001000100110000111000100000101021221112222212211222121221111221111112211112122111212222222222111122111111111111111111111111", "positions_angstrom": [[8.912, 9.393, 9.573], [5.124, 1.172, 6.168], [5.323, 3.706, 8.506], [8.865, 1.651, 5.871], [7.66, 2.62, 6.39], [10.136, 1.412, 6.841], [9.38, 3.833, 12.774], [3.407, 0.276, 10.608], [8.237, 4.099, 6.138], [4.528, 6.225, 8.512], [10.128, 9.033, 11.723], [8.641, 9.618, 7.998], [7.549, 8.554, 5.146], [3.589, 1.179, 11.966], [3.278, 2.754, 11.621], [0.167, 6.698, 8.532], [8.772, 8.165, 7.296], [3.753, 8.69, 8.973], [2.749, 9.933, 9.358], [9.89, 0.076, 7.72], [1.174, 3.054, 9.941], [5.164, 1.087, 12.423], [0.75, 8.021, 7.736], [9.658, 7.47, 11.48], [10.289, 9.923, 10.349], [2.434, 0.303, 8.032], [6.714, 8.311, 11.117], [8.047, 7.472, 11.454], [2.215, 3.783, 10.898], [3.261, 4.582, 9.945], [5.025, 7.752, 8.557], [9.002, 6.321, 5.328], [6.138, 1.658, 10.152], [10.246, 2.674, 7.87], [8.204, 3.368, 11.71], [6.013, 2.256, 8.703], [8.926, 8.68, 15.139], [3.163, 4.462, 7.109], [10.208, 2.516, 9.548], [1.389, 4.528, 12.088], [6.911, 9.907, 11.409], [3.552, 1.296, 5.788], [1.809, 5.321, 6.806], [2.799, 1.33, 16.345], [9.44, 5.14, 6.356], [1.423, 5.681, 8.36], [2.34, 0.419, 6.422], [0.088, 4.919, 13.067], [8.935, 7.883, 5.688], [7.305, 10.165, 7.274], [1.291, 9.481, 9.903], [6.886, 4.221, 11.793], [4.047, 4.688, 8.501], [1.264, 8.144, 6.187], [5.156, 1.198, 7.806], [0.493, 4.634, 6.086], [6.229, 8.042, 9.598], [6.544, 0.974, 11.548], [8.996, 3.326, 10.247], [9.471, 5.82, 7.834], [0.996, 1.225, 6.016], [10.416, 8.448, 5.283], [5.626, 7.748, 12.158], [2.024, 6.709, 5.94], [6.22, 2.295, 5.678], [6.49, 9.203, 6.225], [7.465, 2.416, 7.994], [5.609, 8.139, 7.081], [10.299, 6.971, 10.066], [2.268, 9.375, 5.9], [10.182, 1.03, 10.26], [5.518, 10.246, 5.491], [4.46, 5.029, 23.804], [0.448, 3.314, 18.142], [6.944, 10.278, 22.036], [8.419, 3.279, 23.423], [9.38, 6.797, 19.679], [5.581, 8.475, 20.176], [8.355, 5.008, 19.588], [1.694, 3.275, 22.037], [4.462, 8.527, 23.8], [6.941, 3.28, 22.04], [9.666, 3.287, 21.836], [4.462, 1.528, 23.801], [0.212, 0.202, 18.182], [5.829, 5.029, 22.33], [4.419, 10.28, 21.843], [0.627, 8.681, 16.593], [2.812, 6.699, 18.111], [1.694, 6.775, 22.039], [2.02, 1.523, 23.851], [9.714, 1.53, 23.789], [8.215, 7.034, 17.973], [0.581, 5.026, 22.322], [2.683, 10.055, 18.154], [7.274, 8.53, 23.852], [2.019, 5.023, 23.852], [8.271, 1.498, 19.884], [5.699, 6.715, 18.197], [5.591, 1.626, 20.118], [1.796, 1.603, 18.248], [0.584, 8.524, 22.32], [4.416, 6.781, 21.845], [5.532, 5.035, 20.24], [7.939, 0.663, 15.466], [8.324, 3.072, 17.884], [9.791, 10.228, 16.392], [3.64, 6.094, 13.246], [6.814, 8.513, 18.433], [0.584, 1.525, 22.319], [7.275, 1.528, 23.85], [7.98, 5.072, 16.199], [5.366, 10.122, 18.256], [9.457, 10.283, 19.722], [4.294, 3.391, 19.711], [2.02, 8.526, 23.851], [6.288, 8.8, 16.334], [6.943, 6.778, 22.041], [1.697, 10.276, 22.034], [1.683, 4.998, 18.654], [0.262, 4.846, 14.656], [8.264, 8.554, 19.984], [9.712, 5.031, 23.796], [9.565, 3.237, 19.644], [9.714, 8.527, 23.792], [8.42, 6.777, 23.424], [4.414, 3.284, 21.846], [9.667, 6.779, 21.835], [7.272, 5.028, 23.854], [3.165, 3.274, 23.43], [8.42, 10.277, 23.421], [5.831, 1.528, 22.329], [9.67, 10.279, 21.835], [3.166, 10.274, 23.427], [0.31, 8.533, 20.016], [7.128, 5.148, 17.938], [0.328, 1.592, 20.204], [4.292, 6.724, 19.712], [3.166, 6.774, 23.43], [5.832, 8.529, 22.329], [4.057, 10.147, 19.762], [5.744, 3.486, 18.181], [0.326, 4.963, 20.213], [1.56, 8.321, 18.38], [3.038, 5.057, 20.11], [3.096, 1.515, 19.772], [9.179, 3.206, 15.621], [3.656, 7.975, 12.776], [6.83, 1.643, 18.348], [4.06, 9.858, 16.363], [2.931, 3.449, 18.144], [4.972, 4.351, 12.888], [9.671, 6.697, 16.059], [3.045, 8.402, 19.979], [7.132, 9.483, 14.676], [4.016, 3.096, 14.432], [7.803, 1.789, 12.142], [2.635, 0.754, 13.201], [10.172, 6.46, 12.632], [4.243, 8.827, 14.432], [0.087, 1.368, 15.671], [8.301, 10.042, 17.944], [2.226, 2.316, 14.677], [0.277, 6.528, 18.188]]}, "structure_after_r2SCAN": {"cell_angstrom": [10.5, 10.5, 29.0], "elements": "O Si O O Si Si O O O O O Si O Si O Si O O Si O O O O Si Si O Si O Si O Si O O O Si Si O O Si O O O Si O Si O Si Si Si O O O Si Si O O O Si O O O O O O O Si O O O O O O O O O Hf Hf O O O O O O O O Hf O O O O O O O Hf O O O O O O Hf Hf O O O O Hf O Hf Hf O O O Hf Hf O O O O Hf O O O Hf O Hf O O O Hf Hf Hf O Hf O Hf O Hf Hf Hf Hf O O Hf O O Ca Po Po Ca O Ca Ca O Po O O O O O O O Po O", "tags": "10000011001001100010110110111100101010111001000100110000111000100000101021221112222212211222121221111221111112211112122111212222222222111122111111111111111111111111", "positions_angstrom": [[8.922, 9.387, 9.568], [5.124, 1.172, 6.168], [5.323, 3.706, 8.506], [8.865, 1.651, 5.871], [7.66, 2.62, 6.39], [10.136, 1.412, 6.841], [9.644, 3.671, 12.772], [3.438, 0.228, 10.604], [8.237, 4.099, 6.138], [4.528, 6.225, 8.512], [10.11, 9.004, 11.726], [8.641, 9.618, 7.998], [7.549, 8.554, 5.146], [3.673, 1.144, 11.944], [3.273, 2.673, 11.587], [0.167, 6.698, 8.532], [8.772, 8.165, 7.296], [3.753, 8.69, 8.973], [2.755, 9.923, 9.361], [9.89, 0.076, 7.72], [1.202, 3.036, 9.942], [5.237, 1.014, 12.38], [0.75, 8.021, 7.736], [9.638, 7.44, 11.475], [10.299, 9.899, 10.352], [2.434, 0.303, 8.032], [6.681, 8.263, 11.092], [8.024, 7.448, 11.487], [2.296, 3.743, 10.87], [3.281, 4.562, 9.911], [5.025, 7.752, 8.557], [9.002, 6.321, 5.328], [6.21, 1.658, 10.142], [10.246, 2.674, 7.87], [8.357, 3.286, 11.781], [6.013, 2.256, 8.703], [9.744, 8.743, 14.902], [3.163, 4.462, 7.109], [10.244, 2.498, 9.552], [1.541, 4.639, 11.991], [6.918, 9.85, 11.385], [3.552, 1.296, 5.788], [1.809, 5.321, 6.806], [3.206, 1.315, 16.183], [9.44, 5.14, 6.356], [1.423, 5.681, 8.36], [2.34, 0.419, 6.422], [0.255, 4.896, 12.983], [8.935, 7.883, 5.688], [7.305, 10.165, 7.274], [1.299, 9.456, 9.91], [7.122, 4.225, 12.046], [4.047, 4.688, 8.501], [1.264, 8.144, 6.187], [5.156, 1.198, 7.806], [0.493, 4.634, 6.086], [6.275, 8.035, 9.543], [6.6, 0.932, 11.523], [9.034, 3.303, 10.263], [9.471, 5.82, 7.834], [0.996, 1.225, 6.016], [10.416, 8.448, 5.283], [5.508, 7.624, 11.994], [2.024, 6.709, 5.94], [6.22, 2.295, 5.678], [6.49, 9.203, 6.225], [7.465, 2.416, 7.994], [5.609, 8.139, 7.081], [10.275, 6.971, 10.053], [2.268, 9.375, 5.9], [10.208, 1.009, 10.256], [5.518, 10.246, 5.491], [5.48, 4.995, 23.529], [1.362, 3.309, 17.894], [7.965, 10.244, 21.762], [9.44, 3.245, 23.149], [10.344, 6.758, 19.42], [6.544, 8.458, 19.891], [9.322, 4.983, 19.386], [2.715, 3.241, 21.763], [5.482, 8.493, 23.526], [7.962, 3.246, 21.766], [10.687, 3.253, 21.561], [5.483, 1.494, 23.526], [1.063, 0.249, 17.886], [6.85, 4.995, 22.056], [5.44, 10.246, 21.569], [1.545, 8.695, 16.302], [3.752, 6.635, 17.833], [2.715, 6.741, 21.765], [3.04, 1.489, 23.576], [10.735, 1.497, 23.515], [9.103, 6.953, 17.747], [1.601, 4.992, 22.048], [3.599, 10.061, 17.953], [8.294, 8.496, 23.577], [3.039, 4.989, 23.578], [9.29, 1.439, 19.63], [6.578, 6.704, 17.924], [6.633, 1.617, 19.88], [2.658, 1.59, 18.225], [1.604, 8.49, 22.046], [5.436, 6.747, 21.571], [6.561, 4.991, 19.903], [8.507, 0.766, 15.341], [9.208, 3.091, 17.691], [10.696, 10.2, 16.142], [3.943, 6.17, 13.823], [7.728, 8.463, 18.154], [1.605, 1.491, 22.045], [8.295, 1.494, 23.576], [8.48, 5.024, 15.96], [6.317, 10.163, 18.001], [10.401, 10.209, 19.463], [5.262, 3.319, 19.457], [3.04, 8.493, 23.577], [7.132, 8.738, 16.064], [7.964, 6.744, 21.767], [2.717, 10.242, 21.76], [2.635, 4.959, 18.399], [0.599, 4.843, 14.534], [9.218, 8.513, 19.721], [10.733, 4.997, 23.522], [10.49, 3.23, 19.39], [10.735, 8.493, 23.517], [9.441, 6.743, 23.15], [5.435, 3.25, 21.571], [10.688, 6.746, 21.561], [8.293, 4.994, 23.579], [4.185, 3.24, 23.155], [9.441, 10.243, 23.147], [6.852, 1.494, 22.055], [10.691, 10.245, 21.561], [4.187, 10.241, 23.152], [1.287, 8.509, 19.696], [7.919, 5.078, 17.822], [1.371, 1.57, 19.923], [5.224, 6.677, 19.454], [4.187, 6.74, 23.155], [6.853, 8.495, 22.054], [5.013, 10.08, 19.528], [6.609, 3.36, 17.867], [1.308, 4.957, 19.944], [2.53, 8.258, 18.064], [4.026, 5.016, 19.84], [4.132, 1.461, 19.61], [9.59, 3.11, 15.351], [3.807, 7.965, 13.131], [7.804, 1.562, 18.127], [4.933, 10.281, 16.139], [3.841, 3.355, 17.957], [5.61, 4.681, 13.61], [10.353, 6.629, 15.858], [3.991, 8.337, 19.698], [7.959, 9.55, 14.492], [4.529, 2.944, 14.369], [7.904, 1.696, 12.115], [2.795, 0.738, 13.243], [10.158, 6.39, 12.59], [4.846, 8.952, 14.449], [0.649, 1.35, 15.193], [9.207, 9.972, 17.663], [2.633, 2.378, 14.616], [1.202, 6.493, 17.885]]}, "run_times": ["melt and quench of 2 cells with the learned potential PET-MAD, 64 runs (164 atoms): 1,978 to 8,835 s each on 4 vCPUs (AMD EPYC, Intel Xeon).", "r²SCAN relaxation, 127 runs (164 atoms): 495 to 2,556 s each on 16 vCPUs (AMD EPYC, Intel Xeon).", "HSE06 single point, 4 runs (164 atoms): 1,406 to 2,789 s each on 16 vCPUs (Intel Xeon)."]}